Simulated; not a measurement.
{"material": "amorphous SiO₂/largely crystalline HfO₂ with an oxide layer of 75% Mg and 25% Sc", "family": "dipole layers between amorphous silica and largely crystalline hafnia", "design": {"dopant": "Mg", "codopant": "Sc", "share": 25}, "added_cations_1e14_per_cm2": {"Mg": 5.44, "Sc": 1.81}, "method": "Learned potentials made this structure. NEP89 quenched the two films, and PET-MAD relaxed them, and then, with every mass set to 25 u, melted the middle of the stack at 5000 K, held it at 3200 K for 4.5 ps, cooled it to 1400 K in 9 ps and then to 100 K, and relaxed it. r²SCAN at 500 eV (PAW, Γ point, dipole correction) then relaxed it for up to 12 steps, towards 0.12 eV/Å. Atoms tagged 0 stayed where the potentials put them, and those tagged 2 moved as one body. The undoped stacks' and crystalline oxides' values were calculated beforehand in the DFT code, with the same PAW files. A threshold shift is the vacuum step of a blank, which is the same stack with a layer of HfO₂, less this stack's.", "check_against_measurements": "This method missed its check: for six elements, differences between mean shifts were 0.32 V off, where 0.25 was allowed and predicting no change gives 0.44. That supports a large change's direction, and not its size. The other quantities are unchecked. Measured with Sc alone, in other stacks: −0.05 V for a whole film of its oxide, with fixed charge taken out (Adachi et al., ECS Transactions 11(4), 157, 2007).", "limits": "There is no silicon channel, gate metal or fixed charge, and the layer was put at the interface by hand. The potentials have no explicit long-range electrostatics. PET-MAD's energies favour large dipoles more than r²SCAN's do, so it probably exaggerates differences between layers. The slab's free faces can set its gap. The melt's height is fixed by an assumed volume for each oxide, which the added thickness mostly repeats.", "note": "This is one small glass. Its step scatters from glass to glass by 0.6 to 1.2 V, depending on the layer, so only the mean of many is a prediction. A state's shares are as the DFT code divides it among the atoms, and another division would give other shares.", "zero_of_the_shifts": "The blank only adds HfO₂ to HfO₂, which should shift nothing, yet its vacuum step lies 0.26 ± 0.05 V from that of the stack with no layer, for an unknown cause. So the zero of these shifts is unsure by about that much, and those from the blank were mostly more negative than the measured ones.", "threshold_shift_of_all_cells_V": {"mean": -0.385, "standard_error": 0.079, "cells": 128, "mean_from_the_stack_with_no_layer": -0.121}, "r2SCAN": {"vacuum_step_hafnia_less_silica_eV": -1.338, "slab_gap_eV": 4.024, "highest_filled_state_shares": {"O": 0.94, "Si": 0.04, "Hf": 0.0, "Sc": 0.0, "Mg": 0.02}, "lowest_empty_state_shares": {"O": 0.39, "Si": 0.0, "Hf": 0.58, "Sc": 0.03, "Mg": 0.0}, "threshold_shift_V": -0.028, "largest_force_left_eV_per_angstrom": 0.111, "dopants": {"Mg": {"effective_coordination_number": 4.15, "oxygen_bond_angstrom": 2.026, "share_of_its_oxygens_on_Si": 0.5, "share_of_its_oxygens_on_Hf": 0.68}, "Sc": {"effective_coordination_number": 5.89, "oxygen_bond_angstrom": 2.136, "share_of_its_oxygens_on_Si": 0.25, "share_of_its_oxygens_on_Hf": 0.83}}, "Si_O_Si_bridges": 41, "oxygens_on_one_Si": 14, "O_O_bonds": 0}, "structure_from_the_learned_potentials": {"cell_angstrom": [10.5, 10.5, 28.0], "elements": "O O O O O Si Si O Si Si Si Si O O O O O O Si O O O Si O Si Si O Si Si O O O O O O Si O O O O Si O O O O Si Si Si O O O Si Si Si O O O O O O O Si O O O Si O O Si Si O O Hf O O O Hf Hf O O O O Hf O O Hf O O Hf O Hf O O O Hf O O O O O Hf Hf O O O O O O O Hf O O O O O O O Hf Hf Hf Hf O O O O O Hf O O Hf Hf O O Hf Hf O O Hf Hf O Hf Hf O O Sc O O O Mg Mg O Mg O O O O Mg Mg Mg O Sc", "tags": "00011101110100101100001110110011101000110001010010101100001001111000111112211211212111211122221112222112222221121112112221112222221211211211122111111111111111111", "positions_angstrom": [[0.65, 7.372, 8.517], [7.923, 1.244, 8.746], [8.606, 9.774, 5.733], [2.846, 2.797, 12.85], [2.751, 9.705, 10.712], [7.394, 7.053, 9.929], [7.054, 9.508, 6.176], [6.602, 8.34, 10.357], [8.49, 2.723, 9.023], [6.832, 4.184, 11.287], [3.577, 5.791, 7.108], [5.225, 0.186, 13.545], [9.646, 9.429, 8.04], [1.666, 3.479, 5.181], [8.989, 7.432, 9.998], [0.365, 2.667, 7.279], [0.4, 3.677, 12.07], [1.894, 7.083, 10.804], [6.63, 6.561, 6.911], [2.725, 1.775, 6.802], [2.504, 6.864, 6.509], [7.392, 6.573, 8.356], [2.802, 1.91, 14.228], [1.053, 1.163, 11.286], [4.913, 1.863, 10.864], [6.426, 0.661, 8.483], [10.159, 6.603, 12.875], [10.337, 2.263, 11.344], [10.016, 9.482, 6.472], [9.395, 3.806, 5.408], [9.941, 2.556, 9.795], [7.693, 3.403, 10.206], [5.072, 5.595, 14.374], [0.58, 0.2, 6.289], [5.009, 9.112, 13.149], [1.262, 1.297, 7.292], [8.175, 3.65, 7.721], [7.003, 2.709, 5.482], [5.648, 0.793, 9.867], [4.355, 6.71, 10.505], [0.353, 3.848, 6.132], [1.536, 0.612, 8.721], [5.041, 6.431, 7.2], [3.385, 1.772, 10.315], [3.737, 4.37, 6.362], [1.586, 8.606, 11.206], [5.783, 1.675, 5.791], [3.136, 2.977, 5.797], [9.307, 1.627, 12.413], [4.432, 2.27, 5.064], [5.224, 1.138, 12.251], [7.929, 3.869, 6.135], [3.007, 5.994, 10.137], [2.191, 0.698, 10.203], [6.676, 9.743, 7.748], [6.801, 7.912, 6.006], [5.627, 1.62, 7.426], [6.175, 0.134, 5.349], [7.049, 5.756, 10.933], [0.434, 5.36, 6.749], [0.163, 8.031, 6.056], [10.045, 8.345, 9.215], [1.43, 8.754, 12.83], [5.378, 3.421, 11.058], [6.454, 8.364, 15.708], [0.928, 6.899, 6.962], [2.892, 5.455, 8.539], [7.207, 5.324, 6.024], [9.27, 7.36, 14.035], [2.013, 4.1, 12.37], [2.605, 4.656, 10.998], [2.031, 5.158, 13.618], [6.696, 2.451, 17.471], [1.448, 0.1, 20.923], [10.192, 8.205, 22.933], [6.712, 6.522, 19.255], [7.891, 9.78, 15.545], [3.196, 1.516, 21.407], [1.542, 5.573, 16.582], [10.17, 0.579, 19.075], [6.697, 0.146, 22.878], [3.099, 1.42, 19.296], [10.194, 6.765, 21.41], [1.844, 0.521, 17.092], [3.409, 9.305, 18.8], [8.105, 5.05, 18.829], [4.944, 7.879, 21.12], [8.691, 3.41, 17.715], [1.548, 10.081, 18.809], [3.927, 0.743, 14.362], [4.945, 9.353, 22.508], [8.456, 5.351, 20.924], [3.195, 0.147, 22.879], [8.442, 7.877, 21.122], [1.478, 7.075, 14.022], [3.561, 4.188, 17.707], [4.868, 1.459, 17.353], [6.691, 8.205, 22.936], [4.944, 2.631, 21.116], [6.696, 5.396, 22.879], [4.945, 4.102, 22.507], [10.176, 4.363, 16.653], [10.427, 7.291, 15.22], [10.198, 5.396, 22.883], [3.195, 5.398, 22.881], [3.196, 8.207, 22.934], [8.456, 0.099, 20.924], [1.447, 5.35, 20.924], [10.197, 0.145, 22.881], [1.45, 6.451, 18.391], [10.178, 5.504, 18.635], [8.445, 2.628, 21.121], [3.219, 6.504, 19.274], [7.984, 5.898, 16.971], [0.84, 8.266, 18.382], [1.444, 7.878, 21.123], [5.244, 5.868, 16.805], [3.557, 5.167, 15.755], [3.193, 6.767, 21.408], [6.692, 6.766, 21.41], [1.445, 9.352, 22.509], [0.91, 2.921, 17.0], [6.377, 3.955, 18.769], [3.126, 7.169, 15.137], [4.95, 0.104, 20.923], [10.197, 2.955, 22.931], [8.445, 9.351, 22.509], [6.693, 2.957, 22.932], [1.448, 2.628, 21.119], [1.447, 4.101, 22.508], [8.288, 10.366, 18.719], [3.197, 2.956, 22.933], [6.468, 9.256, 18.719], [4.927, 10.475, 18.863], [6.694, 1.518, 21.408], [9.294, 0.815, 14.969], [8.627, 8.98, 17.271], [8.448, 4.102, 22.508], [2.922, 2.29, 17.466], [6.775, 1.297, 19.299], [6.776, 5.312, 15.391], [10.196, 1.515, 21.407], [4.946, 5.352, 20.922], [3.177, 3.027, 15.406], [4.881, 5.387, 18.805], [8.02, 6.345, 14.169], [7.739, 0.817, 16.996], [6.76, 3.311, 15.59], [4.956, 8.39, 11.214], [9.292, 4.836, 13.075], [9.419, 3.875, 14.854], [6.989, 7.696, 17.566], [0.269, 9.148, 10.443], [1.349, 1.228, 14.336], [8.938, 8.942, 13.907], [6.641, 0.527, 14.316], [10.385, 0.126, 13.393], [4.966, 7.725, 14.599], [0.367, 1.268, 16.053], [7.524, 3.888, 12.75], [8.108, 2.27, 14.13]]}, "structure_after_r2SCAN": {"cell_angstrom": [10.5, 10.5, 28.0], "elements": "O O O O O Si Si O Si Si Si Si O O O O O O Si O O O Si O Si Si O Si Si O O O O O O Si O O O O Si O O O O Si Si Si O O O Si Si Si O O O O O O O Si O O O Si O O Si Si O O Hf O O O Hf Hf O O O O Hf O O Hf O O Hf O Hf O O O Hf O O O O O Hf Hf O O O O O O O Hf O O O O O O O Hf Hf Hf Hf O O O O O Hf O O Hf Hf O O Hf Hf O O Hf Hf O Hf Hf O O Sc O O O Mg Mg O Mg O O O O Mg Mg Mg O Sc", "tags": "00011101110100101100001110110011101000110001010010101100001001111000111112211211212111211122221112222112222221121112112221112222221211211211122111111111111111111", "positions_angstrom": [[0.65, 7.372, 8.517], [7.923, 1.244, 8.746], [8.606, 9.774, 5.733], [2.724, 2.809, 12.698], [2.71, 9.718, 10.741], [7.382, 7.086, 9.908], [7.054, 9.508, 6.176], [6.596, 8.386, 10.292], [8.499, 2.726, 9.009], [6.745, 4.21, 11.168], [3.577, 5.791, 7.108], [5.035, 0.204, 13.377], [9.646, 9.429, 8.04], [1.666, 3.479, 5.181], [8.982, 7.436, 9.996], [0.365, 2.667, 7.279], [0.293, 3.688, 11.972], [1.884, 7.116, 10.806], [6.63, 6.561, 6.911], [2.725, 1.775, 6.802], [2.504, 6.864, 6.509], [7.392, 6.573, 8.356], [2.586, 1.871, 14.026], [0.994, 1.155, 11.258], [4.86, 1.896, 10.754], [6.426, 0.661, 8.483], [10.033, 6.536, 12.761], [10.278, 2.255, 11.264], [10.016, 9.482, 6.472], [9.395, 3.806, 5.408], [9.971, 2.535, 9.698], [7.785, 3.447, 10.231], [4.812, 5.548, 14.091], [0.58, 0.2, 6.289], [4.845, 9.155, 12.912], [1.262, 1.297, 7.292], [8.175, 3.65, 7.721], [7.003, 2.709, 5.482], [5.602, 0.751, 9.845], [4.329, 6.749, 10.451], [0.353, 3.848, 6.132], [1.536, 0.612, 8.721], [5.041, 6.431, 7.2], [3.334, 1.778, 10.241], [3.737, 4.37, 6.362], [1.54, 8.618, 11.23], [5.783, 1.675, 5.791], [3.136, 2.977, 5.797], [9.165, 1.634, 12.241], [4.432, 2.27, 5.064], [5.179, 1.303, 12.201], [7.929, 3.869, 6.135], [2.979, 6.023, 10.117], [2.15, 0.697, 10.204], [6.676, 9.743, 7.748], [6.801, 7.912, 6.006], [5.627, 1.62, 7.426], [6.175, 0.134, 5.349], [7.005, 5.783, 10.879], [0.434, 5.36, 6.749], [0.163, 8.031, 6.056], [10.038, 8.343, 9.211], [1.271, 8.74, 12.837], [5.335, 3.454, 10.77], [6.247, 8.242, 15.41], [0.928, 6.899, 6.962], [2.892, 5.455, 8.539], [7.207, 5.324, 6.024], [9.014, 7.338, 13.787], [1.888, 4.127, 12.29], [2.536, 4.697, 10.955], [1.877, 5.149, 13.566], [6.394, 2.336, 17.21], [1.09, -0.102, 20.643], [9.834, 8.004, 22.653], [6.38, 6.402, 18.969], [7.677, 9.676, 15.307], [2.837, 1.315, 21.126], [1.205, 5.64, 16.253], [9.83, 0.535, 18.862], [6.339, -0.055, 22.598], [2.751, 1.288, 19.026], [9.835, 6.563, 21.13], [1.504, 0.529, 16.804], [3.058, 9.216, 18.437], [7.774, 4.936, 18.558], [4.586, 7.678, 20.839], [8.409, 3.325, 17.476], [1.22, 10.052, 18.504], [3.681, 0.678, 14.138], [4.587, 9.151, 22.228], [8.098, 5.15, 20.644], [2.836, -0.054, 22.599], [8.083, 7.676, 20.842], [1.213, 7.054, 14.05], [3.205, 4.175, 17.444], [4.553, 1.397, 17.102], [6.333, 8.004, 22.656], [4.586, 2.429, 20.836], [6.338, 5.194, 22.598], [4.587, 3.901, 22.227], [9.862, 4.358, 16.437], [10.058, 7.399, 15.073], [9.839, 5.195, 22.603], [2.837, 5.196, 22.601], [2.837, 8.006, 22.654], [8.098, -0.102, 20.644], [1.089, 5.148, 20.644], [9.839, -0.056, 22.601], [1.121, 6.456, 18.11], [9.853, 5.502, 18.396], [8.087, 2.427, 20.841], [2.88, 6.405, 19.002], [7.733, 5.77, 16.678], [0.49, 8.253, 18.091], [1.086, 7.676, 20.843], [5.021, 5.736, 16.53], [3.306, 5.127, 15.493], [2.835, 6.566, 21.128], [6.334, 6.565, 21.13], [1.087, 9.151, 22.229], [0.638, 2.96, 16.78], [6.053, 3.842, 18.491], [2.951, 7.174, 15.005], [4.591, -0.098, 20.643], [9.838, 2.754, 22.65], [8.087, 9.15, 22.228], [6.335, 2.755, 22.652], [1.089, 2.426, 20.839], [1.089, 3.9, 22.228], [7.974, 10.251, 18.461], [2.839, 2.754, 22.653], [6.122, 9.147, 18.383], [4.59, 10.354, 18.565], [6.336, 1.317, 21.128], [9.065, 0.718, 14.736], [8.342, 8.866, 17.051], [8.09, 3.9, 22.228], [2.616, 2.258, 17.239], [6.438, 1.161, 19.026], [6.522, 5.214, 15.076], [9.838, 1.313, 21.127], [4.588, 5.151, 20.642], [2.945, 2.959, 15.215], [4.563, 5.297, 18.529], [7.812, 6.27, 13.901], [7.488, 0.727, 16.745], [6.513, 3.216, 15.348], [4.89, 8.49, 11.017], [9.117, 4.779, 12.909], [9.196, 3.772, 14.65], [6.697, 7.573, 17.272], [0.244, 9.164, 10.433], [1.111, 1.252, 14.097], [8.641, 8.897, 13.568], [6.414, 0.474, 14.21], [10.186, 0.066, 13.185], [4.739, 7.69, 14.307], [0.081, 1.345, 15.772], [7.273, 3.878, 12.682], [7.865, 2.195, 13.939]]}, "run_times": ["melt and quench of 2 cells with the learned potential PET-MAD, 64 runs (161 atoms): 1,972 to 5,791 s each on 4 vCPUs (AMD EPYC, Intel Xeon).", "r²SCAN relaxation, 128 runs (161 atoms): 85 to 767 s each on 16 vCPUs (AMD EPYC, Intel Xeon).", "HSE06 single point, 4 runs (161 atoms): 411 to 1,130 s each on 16 vCPUs (AMD EPYC, Intel Xeon)."]}